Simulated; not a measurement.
{"formula": "TlMnZrTe3", "space_group": "Cmcm", "property": "relaxed structure and formation energy", "method": {"name": "r²SCAN+rVV10", "program": "our DFT code"}, "notes": ["A learned potential took the relaxation's first steps, and DFT finished it. No distortion of lower symmetry was looked for, except any that an order of spins or orbitals brings, so the crystal may be unstable against one.", "The values with spin–orbit coupling rest on a further run, with no atom moved and the spins started along c. All the others leave it out. In our tests on six compounds, our DFT code and VASP differed by 0.01 eV per atom on average in the coupling's effect on the formation energy.", "The hull is built from a list of measured and predicted phases of these elements, in the same method. Most of those were relaxed by a learned potential and then loosely by DFT, which in a few left the potential's cell as it was.", "In our tests the cohesive energies of 22 transition metals missed by 0.4 eV per atom on average, and a compound carries its elements' errors in proportion.", "Without spin–orbit coupling, which lowers free atoms of Tl, Pb, Bi and Po, the cohesive energy is too high.", "The states at the Fermi level are averaged over about 0.1 eV.", "A label such as Te1 counts that element's sites, in the structure's order.", "Our list of phases has no other structure of this formula, so none was compared.", "r²SCAN+rVV10 can give a metal moments that are too large, or that the real one lacks, and can choose the wrong order."], "caution": "Some of these results are doubtful; see the notes after them.", "values": {"formation_energy_eV_per_atom": -0.729, "energy_above_hull_meV_per_atom": 8, "cohesive_energy_eV_per_atom": 3.95, "band_gap_eV": 0.0, "states_at_fermi_level_per_eV_per_atom": 0.35, "unenhanced_sommerfeld_coefficient_mJ_per_K2_per_mol_of_atoms": 0.81, "density_g_per_cm3": 7.03, "volume_Å3_per_atom": 28.85, "magnetic_order": "ferrimagnetic", "kind_of_order_is_decided_in_this_method": false, "net_moment_μB_per_formula_unit": 4.0, "formation_energy_with_spin_orbit_eV_per_atom": -0.7, "band_gap_with_spin_orbit_eV": 0.0, "states_at_fermi_level_with_spin_orbit_per_eV_per_atom": 0.35, "dimensions_of_bonding": 3, "is_polar": false, "nearest_neighbours_Å": {"Mn–Te": 2.67, "Zr–Te": 2.95, "Tl–Te": 3.47}, "neighbours": {"Tl": "8 Te (2 at 3.47, 4 at 3.49 and 2 at 3.71 Å) and 2 Mn at 3.73 Å", "Mn": "4 Te (2 at 2.67 and 2 at 2.70 Å), 4 Zr at 3.49 Å and 2 Tl at 3.73 Å [MnTe₄ tetrahedron, angles 100 to 115°]", "Zr": "6 Te (2 at 2.95 and 4 at 2.96 Å) and 4 Mn at 3.49 Å [ZrTe₆ octahedron, angles 84 to 96°]", "Te1": "2 Mn at 2.70 Å, 2 Zr at 2.95 Å and 2 Tl at 3.47 Å", "Te2": "1 Mn at 2.67 Å, 2 Zr at 2.96 Å and 3 Tl (2 at 3.49 and 1 at 3.71 Å)"}, "lowest_mixture_of_other_formulas": [{"formula": "TlZrTe2", "space_group": "P-3m1", "share_of_atoms": 0.667, "formation_energy_eV_per_atom": -0.822, "structure_is_from": "Alexandria"}, {"formula": "MnTe", "space_group": "P4/nmm", "share_of_atoms": 0.333, "formation_energy_eV_per_atom": -0.568, "structure_is_from": "our own calculations"}], "energy_above_that_mixture_meV_per_atom": 8}, "structure": {"cell": {"a": 4.14, "b": 15.256, "c": 10.962}, "sites": [["Tl", "4c", 0, 0.2454, 0.25], ["Mn", "4c", 0, 0.5418, 0.25], ["Zr", "4a", 0, 0, 0], ["Te", "4c", 0, 0.928, 0.25], ["Te", "8f", 0, 0.3649, 0.5442]], "relaxed_in": "r²SCAN+rVV10", "before_relaxation": {"source": "a calculated one from the Alexandria database", "space_group": "Cmcm", "cell": {"a": 4.085, "b": 15.867, "c": 10.899}, "sites": [["Tl", "4c", 0, 0.2415, 0.25], ["Mn", "4c", 0, 0.5384, 0.25], ["Zr", "4a", 0, 0, 0], ["Te", "4c", 0, 0.9275, 0.25], ["Te", "8f", 0, 0.3685, 0.547]]}}, "notes_on_the_results": {"notes": ["Through its 8 Te, Tl shares faces with 2 Tl, edges with 4 Tl, 3 Mn and 6 Zr, and corners with 4 Mn and 4 Zr. Through its 4 Te, Mn shares edges with 3 Tl and 4 Zr, and corners with 4 Tl and 2 Mn (Mn–Te–Mn 100°). Through its 6 Te, Zr shares edges with 6 Tl, 4 Mn and 2 Zr, and corners with 4 Tl and 2 Zr (Zr–Te–Zr 136°).", "The formation energy is relative to hcp Tl, antiferromagnetic δ-Mn (lower in r²SCAN+rVV10 than its usual form), ω-Zr (lower in r²SCAN+rVV10 than its usual form) and trigonal Te.", "The MnTe in the mixture lies 12 meV per atom below its usual form, which is in space group P6_3/mmc (COD 1537607).", "The magnetic order is undecided, since the lowest states are too close to rank with confidence."], "on_the_method": {"known_error": "On compounds with a large volume per atom in our tests, it missed measured formation enthalpies by 0.06 eV per atom and volumes by 1.7% on average. Its competing phases and elements may have used any of our builds. Put on one zero, their energies agreed within 0.13 meV per atom in nine of ten, but about one magnetic run in fifty ended in another state."}}, "run_times": {"relaxation_and_ground_state": ["The learned potential PET-OMat, first guess at the structure, which DFT may not use (12 atoms): 8 s on 4 vCPUs (Intel Xeon).", "Our DFT code, r²SCAN+rVV10 single point (12 atoms, 48 k-points, spin-polarised): 2.3 min on 4 vCPUs (Intel Xeon).", "Our DFT code, r²SCAN+rVV10 single point (12 atoms, 120 k-points, spin-polarised, light settings): 38 s on 16 vCPUs (Intel Xeon).", "Our DFT code, r²SCAN+rVV10 relaxation, 3 runs (spin-polarised): from 41 s (12 atoms, 120 k-points, 7 steps) to 97 s (12 atoms, 288 k-points, 4 steps) on 16 vCPUs (Intel Xeon), summing to 3.9 min.", "Our DFT code, r²SCAN+rVV10 single point, 15 runs (spin-polarised, light settings): from 7 s (12 atoms, 144 k-points) to 3.1 min (48 atoms, 48 k-points) on 16 vCPUs, summing to 9.4 min.", "Our DFT code, r²SCAN+rVV10 single point with band energies, 2 runs (12 atoms, 288 k-points, spin-polarised): 24 s (bands at 8 k-points) and 58 s (bands at 150 k-points) on 16 vCPUs (Intel Xeon).", "Our DFT code, r²SCAN+rVV10 single point with density of states (12 atoms, 81 k-points, 648-point k-mesh for the density of states, spin-polarised): 25 s on 16 vCPUs (Intel Xeon).", "Our DFT code, r²SCAN+rVV10+SOC single point with density of states (12 atoms, 81 k-points, 648-point k-mesh for the density of states): 86 s on 16 vCPUs (Intel Xeon).", "Together these used 4.7 vCPU-hours."]}}